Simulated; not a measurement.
{"formula": "CsGaVF6", "space_group": "P312", "property": "relaxed structure and formation energy", "method": {"name": "r²SCAN+U (U = 1 eV on V)", "program": "dft", "known_error": "On oxides and halides with a U in our tests, it missed measured formation enthalpies by 0.03 eV per atom and volumes by 1% on average. Its competing phases and elements may have used any of our builds. Put on one zero, their energies agreed within 0.13 meV per atom in nine of ten, but about one magnetic run in fifty ended in another state."}, "notes": ["A learned potential took the relaxation's first steps, and DFT finished it. No distortion of lower symmetry was looked for, except any that an order of spins or orbitals brings, so the crystal may be unstable against one.", "The hull is built from a list of measured and predicted phases of these elements, in the same method. Most of those were relaxed by a learned potential and then loosely by DFT, which in a few left the potential's cell as it was.", "The energies of the metals with a U, and of O₂, F₂ and Cl₂, each have a shift that is fitted to measured formation enthalpies.", "In our tests on fluorides of Cr and Co, the method favoured the metal's higher valence by about 0.2 eV per metal atom, which bears on the energy above the hull.", "The formation energy is relative to bcc Cs, α-Ga, V's fitted energy and F₂'s fitted energy.", "Our list of phases has no other structure of this formula, so none was compared.", "Its gap is called direct or indirect in the zone of the magnetic cell, which is twice as large as the crystal's primitive cell and folds its bands.", "In our tests on five chlorides and bromides, the gap in r²SCAN with a U was up to 1.5 eV too narrow. We have tested no fluoride, whose gap may be several eV too narrow.", "r²SCAN+U can choose the wrong magnetic order, or give one to a crystal that really has none."], "caution": "Some of these results are doubtful; see the notes after them.", "structure": {"cell": {"a": 5.374, "c": 6.5}, "sites": [["Cs", "1a", 0, 0, 0], ["Ga", "1d", "1/3", "2/3", 0.5], ["V", "1f", "2/3", "1/3", 0.5], ["F", "6l", 0.0262, 0.3895, 0.3357]], "relaxed_in": "r²SCAN+U (U = 1 eV on V)", "before_relaxation": {"source": "a calculated one from the Alexandria database", "space_group": "P312", "cell": {"a": 5.494, "c": 6.476}, "sites": [["Cs", "1a", 0, 0, 0], ["Ga", "1d", "1/3", "2/3", 0.5], ["V", "1f", "2/3", "1/3", 0.5], ["F", "6l", 0.0264, 0.3926, 0.3321]]}}, "values": {"formation_energy_eV_per_atom": -3.009, "energy_above_hull_meV_per_atom": 32, "band_gap_eV": 2.19, "gap_is_direct": false, "least_direct_gap_eV": 2.21, "density_g_per_cm3": 3.75, "volume_Å3_per_atom": 18.07, "magnetic_order": "antiferromagnetic", "kind_of_order_is_decided_in_this_method": false, "net_moment_μB_per_formula_unit": 0.0, "dimensions_of_bonding": 3, "is_polar": false, "nearest_neighbours_Å": {"Ga–F": 1.9, "V–F": 2.09, "Cs–F": 2.98}, "neighbours": {"Cs": "6 F at 2.98 Å", "Ga": "6 F at 1.90 Å [GaF₆ octahedron, angles 83 to 95°]", "V": "6 F at 2.09 Å [VF₆ octahedron, angles 74 to 96°]", "F": "1 Ga at 1.90 Å, 1 V at 2.09 Å (Ga–F–V 102°) and 1 Cs at 2.98 Å"}, "shortest_distances_of_other_pairs_Å": {"Ga–V": 3.1}, "lowest_mixture_of_other_formulas": [{"formula": "CsV2F6", "space_group": "Fd-3m", "share_of_atoms": 0.5, "formation_energy_eV_per_atom": -3.189, "structure_is_from": "our own calculations"}, {"formula": "CsGaF4", "space_group": "Pmmn", "share_of_atoms": 0.333, "formation_energy_eV_per_atom": -3.042, "structure_is_by_analogy": true}, {"formula": "GaF3", "space_group": "R-3c", "share_of_atoms": 0.148, "formation_energy_eV_per_atom": -2.918, "structure_is_from": "the Materials Project"}, {"formula": "Ga", "share_of_atoms": 0.018}], "energy_above_that_mixture_meV_per_atom": 32}, "notes_on_the_results": {"notes": ["The lowest orders that were compared lie within 1 meV per magnetic atom of each other, so in this method the crystal would order only below about 10 K, if at all, unless other pairs of spins couple more strongly.", "Through its 6 F, Ga shares edges with 3 V. Through its 6 F, V shares edges with 3 Ga. That count leaves out Cs.", "The magnetic order is undecided, since the lowest states are too close to rank with confidence.", "The gap depends on the order: in r²SCAN+U and on the same k-points, another state, with a net moment of 3.0 μB per formula unit, has a gap that is 0.06 eV narrower.", "Occupations of the d shells' natural orbitals, out of 1 for each spin, with U = 1 eV on V: V, majority 1.00 × 2, 0.99, 0.11 × 2 and minority 0.09 × 2, 0.03 × 3."]}, "run_times": {"relaxation_and_ground_state": ["The learned potential PET-OMat, first guess at the structure, which DFT may not use (9 atoms): 7 s on 4 vCPUs (AMD EPYC).", "r²SCAN+U single point, 8 runs (spin-polarised): from 13 s (9 atoms, 48 k-points, light settings) to 49 s (9 atoms, 324 k-points) on 4 vCPUs (Intel Xeon), summing to 3.4 min.", "r²SCAN+U single point (18 atoms, 162 k-points, spin-polarised): 12 s on 16 vCPUs (AMD EPYC).", "r²SCAN+U relaxation (9 atoms, 81 k-points, spin-polarised, 6 steps): 35 s on 4 vCPUs (Intel Xeon).", "r²SCAN+U single point (9 atoms, 48 k-points, light settings): 15 s on 4 vCPUs (Intel Xeon).", "r²SCAN+U single point with band energies, 2 runs (18 atoms, 162 k-points, spin-polarised): 27 s (bands at 95 k-points) and 54 s (bands at 20 k-points) on 16 vCPUs.", "Together these used 42 vCPU-minutes."]}}